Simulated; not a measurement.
{"formula": "Y4Pd3Cu", "space_group": "Pmm2", "property": "electron–phonon coupling and superconductivity", "method": {"name": "Harmonic phonons and their coupling to the electrons by linear response in r²SCAN, without spin–orbit coupling, and then the isotropic Eliashberg equations, with an assumed μ* of 0.13, the conventional value (arXiv:cond-mat/9604124), which we take at the phonons' root mean square energy", "program": "dft", "known_error": "In our tests on 39 superconductors it gave 0.3 to 5.5 times the measured transition temperature, and typically 1.3 times, on 20 its λ was typically 1.5 times the value inferred from experiment, and a few metals that hardly superconduct, or don't, got transitions of up to 12 K."}, "notes": ["The mesh of phonons stands for a supercell 12 Å wide. The electrons' smearing of 0.4 eV, with which the phonons were calculated, can hide a weak charge-density wave. For the sums over the Fermi surface, the phonons and their coupling were interpolated onto a much denser mesh.", "A transition temperature of zero means that none was found down to 0.1 K."], "caution": "Some of these results are doubtful; see the notes after them.", "values": {"electron_phonon_coupling_lambda": 0.31, "lambda_by_the_element_that_moves": {"Y": 0.15, "Pd": 0.13, "Cu": 0.03}, "three_lowest_branches_share_of_lambda_percent": 25, "most_strongly_coupled_share_of_the_zone_that_gives_half_of_lambda_percent": 43, "superconducting_temperature_K": 0.0, "superconducting_temperature_at_other_mu_star_K": {"0.10": 0, "0.16": 0}, "superconducting_temperature_anisotropic_K": 0.0, "sommerfeld_coefficient_with_phonon_enhancement_mJ_per_K2_per_mol_of_formula_units": 16, "states_of_both_spins_at_fermi_level_per_eV_per_atom": 0.66, "plasma_energy_eV": 4.1, "root_mean_square_fermi_speed_1e6_m_per_s": 0.47, "coupling_weighted_logarithmic_mean_phonon_energy_meV": 11, "coupling_weighted_root_mean_square_phonon_energy_meV": 14, "lambda_times_mean_square_phonon_energy_meV2": 57, "phonon_energy_below_which_half_of_lambda_lies_meV": 13, "highest_phonon_energy_meV": 22}, "structure": {"cell": {"a": 3.746, "b": 4.522, "c": 10.474}, "sites": [["Y", "1a", 0, 0, 0], ["Y", "1b", 0, 0.5, 0.2755], ["Y", "1c", 0.5, 0, 0.4995], ["Y", "1d", 0.5, 0.5, 0.7751], ["Pd", "1a", 0, 0, 0.7238], ["Pd", "1b", 0, 0.5, 0.5518], ["Pd", "1c", 0.5, 0, 0.2139], ["Cu", "1d", 0.5, 0.5, 0.061]], "relaxed_in": "r²SCAN", "starting_structure": "a calculated one from the Alexandria database"}, "ground_state": {"method": "r²SCAN", "program": "dft", "energy_above_hull_meV_per_atom": 1, "magnetic_order": "none"}, "notes_on_the_results": {"notes": ["With an eighth of the points on the mesh for the Fermi surface, λ comes out within 1%. The full mesh's density of states is within 3% of the converged one. The phonons' own mesh wasn't refined. At q = (0, 0, 0.5), q = (0, 0.5, 0.5), q = (0.5, 0, 0.5) and q = (0.5, 0.5, 0.5) in the reciprocal axes of the cell that is given, where a distortion would double the primitive cell, the phonons are merely interpolated, so an instability there could be missed."]}, "run_times": {"this_property": ["r²SCAN single point, 2 runs (8 atoms): 8 s (60 k-points) and 46 s (504 k-points) on 4 vCPUs (Intel Xeon).", "r²SCAN relaxation (8 atoms, 210 k-points, 4 steps): 14 s on 16 vCPUs (Intel Xeon).", "r²SCAN DFPT electron–phonon coupling with its ground state, Boltzmann resistivity and Eliashberg equations (8 atoms, 216 k-points, 8-point q-mesh, 4,096-point fine k- and q-mesh): 42 min on 60 vCPUs (Intel Xeon).", "Together these used 42 vCPU-hours."]}}